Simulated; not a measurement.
{"formula": "Ti11Rh4Zn9", "space_group": "Cmmm", "property": "electric field gradients and quadrupole couplings", "method": {"name": "r²SCAN", "program": "dft", "known_error": "In our tests on 74 crystals, none a known magnet or with a U, 83 quadrupole couplings lay typically 10% from the measured ones, but small ones can be far off, and in four salts with nearly degenerate d orbitals Fe's Mössbauer splittings were mostly 1.6 to 3 times too large."}, "notes": ["The gradients are for atoms at rest. Vzz is the tensor's principal value of largest size. A coupling is the size of eQVzz/h, for the isotope's tabulated quadrupole moment Q (Stone, IAEA, INDC(NDS)-0833, 2021). A site's number counts its element's sites in the structure's order.", "The gradients are those of the magnetic state, whose order, uneven filling of the orbitals or slight distortion can give a site a gradient or an asymmetry that the structure's symmetry forbids. Where it makes a site's atoms differ, the largest is given. An NQR line leaves out the hyperfine field of that order, which would split it.", "The remaining notes are on the crystal's structure and ground state.", "r²SCAN can give a metal moments that are too large, or that the real one lacks, and can choose the wrong order."], "caution": "Some of these results are doubtful; see the notes after them.", "structure": {"cell": {"a": 12.838, "b": 19.332, "c": 2.987}, "sites": [["Ti", "2a", 0, 0, 0], ["Ti", "4g", 0.2947, 0, 0], ["Ti", "4i", 0, 0.1573, 0], ["Ti", "4i", 0, 0.3641, 0], ["Ti", "8p", 0.2328, 0.1751, 0], ["Rh", "8q", 0.155, 0.3973, 0.5], ["Zn", "2c", 0.5, 0, 0.5], ["Zn", "8q", 0.1037, 0.2609, 0.5], ["Zn", "8q", 0.1403, 0.071, 0.5]], "relaxed_in": "r²SCAN", "starting_structure": "a calculated one from the Alexandria database"}, "values": {"sites": {"Ti1": {"Vzz_1e21_V_per_m2": -2.11, "asymmetry": 0.21, "isotope": "49Ti", "quadrupole_coupling_size_MHz": 12.6, "highest_NQR_line_MHz": 2.69}, "Ti2": {"Vzz_1e21_V_per_m2": 4.7, "asymmetry": 0.28, "isotope": "49Ti", "quadrupole_coupling_size_MHz": 28.1, "highest_NQR_line_MHz": 5.97}, "Ti3": {"Vzz_1e21_V_per_m2": -1.57, "asymmetry": 0.61, "isotope": "49Ti", "quadrupole_coupling_size_MHz": 9.4, "highest_NQR_line_MHz": 1.93}, "Ti4": {"Vzz_1e21_V_per_m2": 5.08, "asymmetry": 0.1, "isotope": "49Ti", "quadrupole_coupling_size_MHz": 30.3, "highest_NQR_line_MHz": 6.49}, "Ti5": {"Vzz_1e21_V_per_m2": -2.25, "asymmetry": 0.41, "isotope": "49Ti", "quadrupole_coupling_size_MHz": 13.5, "highest_NQR_line_MHz": 2.83}, "Rh": {"Vzz_1e21_V_per_m2": -9.37, "asymmetry": 0.77}, "Zn1": {"Vzz_1e21_V_per_m2": 5.59, "asymmetry": 0.1, "Vzz_axis": "along c (towards a neighbouring Zn)", "isotope": "67Zn", "quadrupole_coupling_size_MHz": 16.5, "highest_NQR_line_MHz": 4.94}, "Zn2": {"Vzz_1e21_V_per_m2": -2.81, "asymmetry": 1.0, "isotope": "67Zn", "quadrupole_coupling_size_MHz": 8.3, "highest_NQR_line_MHz": 2.2}, "Zn3": {"Vzz_1e21_V_per_m2": -3.23, "asymmetry": 0.53, "Vzz_axis": "towards a neighbouring Rh", "isotope": "67Zn", "quadrupole_coupling_size_MHz": 9.53, "highest_NQR_line_MHz": 2.72}}}, "ground_state": {"method": "r²SCAN", "program": "dft", "energy_above_hull_meV_per_atom": 47, "magnetic_order": "ferromagnetic"}, "notes_on_the_results": {"notes": ["At Ti1, Ti2, Ti3, Ti4, Ti5 and Rh, a coarser mesh of k-points may change the gradient by up to a quarter, or by 0.04 × 10²¹ V/m² where it is small.", "Where the asymmetry is near 1, Vzz's sign and axis say little."]}, "run_times": {"this_property": ["r²SCAN single point with electric field gradients, 2 runs (24 atoms, spin-polarised): 1.8 min (240 k-points) and 4.1 min (550 k-points) on 16 vCPUs (Intel Xeon)."]}}